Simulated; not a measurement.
{"formula": "LiNiScF6", "space_group": "P4_2nm", "property": "electric field gradients and quadrupole couplings", "method": {"name": "r²SCAN+U (U = 2.4 eV on Ni)", "program": "our DFT code", "known_error": "In our tests on 74 crystals, none a known magnet or with a U, 83 quadrupole couplings lay typically 10% from the measured ones, but small ones can be far off, and in four salts with nearly degenerate d orbitals Fe's Mössbauer splittings were mostly 1.6 to 3 times too large."}, "notes": ["The gradients are for atoms at rest. Vzz is the tensor's principal value of largest size. A coupling is the size of eQVzz/h, for the isotope's tabulated quadrupole moment Q (Stone, IAEA, INDC(NDS)-0833, 2021). A site's number counts its element's sites in the structure's order.", "The gradient at Ni is less sure than the known error says. In our repeats of gradients over 0.3 × 10²¹ V/m² that passed our other checks, our DFT code's and VASP's sizes differed by over a quarter at 17 of 48 sites of Ni and 12 of 44 of Ir, against 4% of all others.", "The gradients are those of the magnetic state, whose order, uneven filling of the orbitals or slight distortion can give a site a gradient or an asymmetry that the structure's symmetry forbids. Where it makes a site's atoms differ, the largest is given. An NQR line leaves out the hyperfine field of that order, which would split it.", "The remaining notes are on the crystal's structure and ground state.", "In our tests on five chlorides and bromides, the gap in r²SCAN with a U was up to 1.5 eV too narrow. We have tested no fluoride, whose gap may be several eV too narrow.", "r²SCAN+U can choose the wrong magnetic order, or give one to a crystal that really has none."], "caution": "The crystal's structure or ground state is in some doubt; see the notes after the results.", "values": {"sites": {"Li": {"Vzz_1e21_V_per_m2": -0.047, "asymmetry": 0.46, "isotope": "7Li", "quadrupole_coupling_size_MHz": 0.046, "highest_NQR_line_MHz": 0.024}, "Ni": {"Vzz_1e21_V_per_m2": -0.77, "asymmetry": 0.31, "isotope": "61Ni", "quadrupole_coupling_size_MHz": 3.03, "highest_NQR_line_MHz": 1.54}, "Sc": {"Vzz_1e21_V_per_m2": 2.04, "asymmetry": 0.74, "Vzz_axis": "at right angles to c", "isotope": "45Sc", "quadrupole_coupling_size_MHz": 10.9, "highest_NQR_line_MHz": 2.19}, "F1": {"Vzz_1e21_V_per_m2": -5.47, "asymmetry": 0.76}, "F2": {"Vzz_1e21_V_per_m2": 5.8, "asymmetry": 0.7}, "F3": {"Vzz_1e21_V_per_m2": 6.34, "asymmetry": 0.69}}}, "structure": {"cell": {"a": 4.715, "c": 9.242}, "sites": [["Li", "2a", 0, 0, 0], ["Ni", "2a", 0, 0, 0.3304], ["Sc", "2a", 0, 0, 0.6654], ["F", "4c", 0.1964, 0.1964, 0.4977], ["F", "4c", 0.1971, 0.1971, 0.1667], ["F", "4c", 0.2001, 0.2001, 0.8289]], "relaxed_in": "r²SCAN+U (U = 2.4 eV on Ni)", "starting_structure": "a calculated one from the Alexandria database"}, "ground_state": {"method": "r²SCAN+U", "program": "our DFT code", "energy_above_hull_meV_per_atom": 9, "magnetic_order": "ferromagnetic", "kind_of_order_is_decided_in_this_method": false}, "notes_on_the_results": {"notes": ["The remaining notes are on the crystal's structure and ground state.", "The magnetic order is undecided, since the lowest states are too close to rank with confidence.", "The gap depends on the order: in r²SCAN+U and on the same k-points, another state, with opposed spins and no net moment, has a gap that is 0.16 eV wider."]}, "run_times": {"this_property": ["Our DFT code, r²SCAN+U single point with electric field gradients (18 atoms, 192 k-points, spin-polarised): 91 s on 4 vCPUs (Intel Xeon)."]}}